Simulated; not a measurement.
{"step": "SiH3Cl* → SiH2Cl* + H*", "covered_by": "F*, 24 in the cell, or 17.7 a nm²", "face": "Mo₃Si(110)", "about": "Part of a network of reactions for the thermal atomic layer deposition of Mo3Si on itself. The slab was cut from the crystal at rev-vdW-DF2's lattice (a = 4.891 Å), and is 6.7 Å thick, with its lowest 44% of atoms held and Si outermost. In rev-vdW-DF2 it had the lowest surface energy of 15 endings of 5 low-index faces that aren't polar, each in its smallest cell, at chemical potentials midway between those of the film's equilibria with its two neighbouring solids. In rev-vdW-DF2's tests of this slab with Cl, CO and an adatom, a finer k-mesh than the energies' moved an energy of adsorption by up to 0.008 eV (0.5%), a wider cell (where the site was the same) by 0.005 eV (0.3%), and more held layers by 0.05 eV (3.1%), where the percentages are of those energies' mean size.", "method": "Plane-wave PAW DFT in our DFT code. rev-vdW-DF2 made the structures and vibrations, from starts that learned potentials proposed, and r²SCAN+rVV10, optB88-vdW and RPBE are single points on those structures. optB88-vdW is close kin to rev-vdW-DF2, so their agreement shows little. RPBE has no dispersion, so it binds large fragments too weakly, to the slab and to each other. A star marks what is adsorbed. Energies are electronic, with no zero-point energy unless they say so. PET-MAD ran with D3 dispersion. The slab is Mo48Si24, with its lowest 32 atoms held, in a cell of 1.35 nm² by 25 Å, with a dipole correction. Its k-mesh is 2×2 shifted for structures and 3×3 shifted for energies, which are extrapolated from a Gaussian smearing of 0.2 eV. Each energy had a search for lower electronic states. rev-vdW-DF2's also tested for a magnet, and the other methods have spin only where it found one. In a bond or a structure the slab's atoms are marked (s) and the layer's (l), and z is from the slab's highest atom under the layer alone. Atoms count as bonded within 1.22 times the sum of their covalent radii plus 0.1 Å, and hollows of different stacking aren't told apart. Wavenumbers are with the slab held still, so by the reduced mass the stretch of a bond to one of its atoms is too low, by up to about half where that atom is much the lighter. The layer is held still too, so the stretch of a heavy atom's bond to one of its light atoms can be several times too low. The layer's copies are spectators, and whatever the equation names is added to them. Every structure has that same count, which stay whole on the slab but are arranged anew, and its energy is taken against the layer alone, as its own search arranged it, which needn't be the lowest way. What is added can squeeze the spectators into the rest of a small cell, which can cost more than on a wide face at this coverage. Only a metal atom that is added, bare or in a complex, may bond to spectators, and not if one of its ligands is their like. Any other bond to one counts as another species, and so as another step. Whether such a layer would form, or last at a process's temperature, isn't tested here. Each reactant and product is at its lowest found, in a cell of its own with the whole layer. But SiH3Cl* was sought by landing the free molecule, so a lower form may lie behind a barrier. A path may pass through such a form, and the values still count from the given one.", "the_layer_alone_in_rev-vdW-DF2": {"copies_by_their_bonds": {"F to 1 Mo and 1 Si": 16, "F to 1 Si": 8}, "it_rebuilds_the_face": "It moves atoms of the slab by up to about 0.9 Å."}, "search": "The learned potential PET-MAD began 18 scans and 40 guesses with the bonds half made, tried tops in 96 further arrangements of the spectators, and refined the lowest. DFT tried 2 of its lowest paths, and a lower one may exist. Moves between sites, of the spectators too, are taken to be faster than the step.", "known_errors": ["Against 15 barriers of small molecules on Ru, Rh, Ir and NiAl, derived from measurements (three are those of functionals that match molecular beams, one of them RPBE), the mean absolute error was 0.41 eV (46% of the mean size) in rev-vdW-DF2, 0.50 (55%) in r²SCAN+rVV10, 0.35 (39%) in optB88-vdW and 0.16 (18%) in RPBE. On average rev-vdW-DF2 put the 7 from the gas 0.56 eV (77%) too low, the 5 splittings on the surface 0.29 eV (31%) too low and the 3 recombinations 0.28 eV (22%) too high. In rev-vdW-DF2, 29 differences between them of over 0.2 eV (0.87 on average) were 58% off, and 86% had the right sign. So rev-vdW-DF2 missed our pass mark (0.2 eV and 25%, with differences under 50% off and 85% right in sign). RPBE met it. Trends between faces are barely tested. No measured case had a halogen, a precursor or a large ligand, or was on Mo or a silicide.", "That check is of clean faces. Among spectators only two values were checked, water's binding among O on Ru and CO's barrier to burning among O on Rh (with 0.44 of a layer, against the measured 0.5), and the mean absolute error was 0.18 eV (20% of the mean size) in rev-vdW-DF2, 0.33 (37%) in r²SCAN+rVV10, 0.18 (21%) in optB88-vdW and 0.27 (30%) in RPBE. These are too few for a pass.", "A lower arrangement may exist. A fragment that is no step's reactant has seldom had such a start.", "Of 161 random states and tops on covered faces, a search twice as long from another seed found one lower by over 0.1 eV for 29 (18%), by 1.12 eV at most, and only a higher one for 25. It found one for 1 of the 2 that had none.", "In 14 random cases with no spin in the narrower cells, VASP's r²SCAN+rVV10 gave the saddles' heights over their two ends within 0.008 eV of this program's on average (1.0% of their mean size), and 0.04 eV at worst."], "outcome": "The top is a saddle that was converged on DFT's forces, with a negative curvature along its mode. DFT relaxations from its two sides gave the structures before and after it. Those could stop at 0.05 eV/Å, so either may be a shelf and no true minimum.", "top_above_the_reactants_eV": {"covered": {"rev-vdW-DF2": 3.05, "r²SCAN+rVV10": 3.31, "optB88-vdW": 2.92, "RPBE": 3.62, "range": "0.70 eV, 22% of their mean size (0.39 eV without RPBE)"}, "clean": {"rev-vdW-DF2": 0.17, "r²SCAN+rVV10": 0.21, "optB88-vdW": 0.17, "RPBE": 0.16}}, "top_above_the_free_molecule_eV": {"covered": {"rev-vdW-DF2": 2.79, "r²SCAN+rVV10": 3.03, "optB88-vdW": 2.54, "RPBE": 3.73, "range": "1.19 eV, 39% of their mean size (0.49 eV without RPBE)", "signs": "agree"}, "clean": {"rev-vdW-DF2": -1.4, "r²SCAN+rVV10": -1.48, "optB88-vdW": -1.26, "RPBE": -0.73}}, "top_above_the_products_eV": {"covered": {"rev-vdW-DF2": 1.33, "r²SCAN+rVV10": 1.54, "optB88-vdW": 1.26, "RPBE": 1.36, "range": "0.28 eV, 20% of their mean size (0.28 eV without RPBE)"}, "clean": {"rev-vdW-DF2": -0.09, "r²SCAN+rVV10": -0.11, "optB88-vdW": -0.1, "RPBE": -0.13}}, "reaction_energy_eV": {"covered": {"rev-vdW-DF2": 1.72, "r²SCAN+rVV10": 1.77, "optB88-vdW": 1.66, "RPBE": 2.25, "range": "0.59 eV, 32% of their mean size (0.11 eV without RPBE)", "signs": "agree"}, "clean": {"rev-vdW-DF2": 0.25, "r²SCAN+rVV10": 0.32, "optB88-vdW": 0.27, "RPBE": 0.29}}, "rise_of_the_top_from_the_clean_face_eV": {"rev-vdW-DF2": 4.19, "r²SCAN+rVV10": 4.51, "optB88-vdW": 3.81, "RPBE": 4.46, "range": "0.70 eV, 16% of their mean size (0.70 eV without RPBE)", "signs": "agree"}, "rates": {"about": "By transition-state theory, at kT/h over the highest in free energy of the top and the two sides, with no tunnelling, diffusion or count of equivalent paths. Where two fragments meet, a constant is per site, and is to be multiplied by both coverages. The adsorbate's atoms vibrate harmonically on a rigid slab, with imaginary modes and those under 50 cm⁻¹ raised to that, which understates the entropy of what is loosely bound. They leave out the layer's own vibrations and the entropy of its arrangements.", "°C": [200, 300, 400], "forward": {"rev-vdW-DF2_zero_point_change_to_the_top_eV": -0.02, "rev-vdW-DF2_prefactor_over_the_top_at_300_°C_per_s": "8.9e+10", "log10_rate_constant_per_s": {"rev-vdW-DF2": [-21.3, -15.7, -11.7], "r²SCAN+rVV10": [-24.0, -17.9, -13.6], "optB88-vdW": [-19.9, -14.5, -10.8], "RPBE": [-27.3, -20.6, -15.9], "range": [7.4, 6.1, 5.1], "range_without_RPBE": [4.1, 3.4, 2.8]}}, "backward": {"rev-vdW-DF2_zero_point_change_to_the_top_eV": -0.04, "rev-vdW-DF2_prefactor_over_the_top_at_300_°C_per_s": "6.5e+12", "log10_rate_constant_per_s": {"rev-vdW-DF2": [-1.0, 1.4, 3.2], "r²SCAN+rVV10": [-3.2, -0.4, 1.6], "optB88-vdW": [-0.3, 2.1, 3.7], "RPBE": [-1.3, 1.2, 3.0], "range": [2.9, 2.5, 2.1], "range_without_RPBE": [2.9, 2.5, 2.1]}}, "from_the_gas": {"about": "Of an ideal gas that is trapped at every collision, and then either leaves or takes this step, on 15 sites a nm². It assumes a free way to where the path begins, which may be a ready hole in the layer, so the real chance may be orders of magnitude lower.", "collisions_per_site_and_s_at_10_Pa": [9900.0, 9000.0, 8300.0], "log10_chance_per_collision_if_the_way_in_is_free": {"rev-vdW-DF2": [-34.0, -28.6, -24.8], "r²SCAN+rVV10": [-36.5, -30.7, -26.6], "optB88-vdW": [-31.3, -26.4, -23.0], "RPBE": [-43.9, -36.8, -31.8], "range": [12.6, 10.4, 8.8], "range_without_RPBE": [5.2, 4.3, 3.6]}}}, "in_rev-vdW-DF2": {"apart": {"SiH3Cl*": "it lies clear of the slab", "H*": "H to 3 Mo", "SiH2Cl*": "Si to 1 Si"}, "along_the_path": {"before": {"eV_against_the_top_on_the_structures_mesh": -0.86, "parting_Si1–H3_Å": 1.59, "bonded": "H to 1 Mo"}, "top": {"eV_against_the_top_on_the_structures_mesh": 0.0, "parting_Si1–H3_Å": 2.51, "bonded": "Si to 1 Mo; H to 2 Mo and 1 Si"}, "after": {"eV_against_the_top_on_the_structures_mesh": -0.2, "parting_Si1–H3_Å": 3.17, "bonded": "Si to 1 Mo and 1 Si; H to 3 Mo"}}, "at_the_top": {"bonds_to_the_slab_Å": {"Si1–Mo(s)": [2.86], "H3–Mo(s)": [1.72, 2.06], "H3–Si(s)": [1.89]}, "own_bonds_Å": {"Si1–H2": 1.48, "Si1–H4": 1.49, "Si1–Cl5": 2.06}, "bader_charge_e": -0.21, "bader_charges_e": {"Si1": 2.06, "H2": -0.6, "H3": -0.39, "H4": -0.59, "Cl5": -0.7}, "work_function_eV": {"the_layer_alone": 6.38, "with_it": 6.52}, "wavenumbers_cm-1": "133i 60 115 119 167 216 457 525 752 770 821 897 1829 2173 2239", "to_the_nearest_spectators_Å": ["H3–F(l) 2.18", "H2–F(l) 2.19", "Si1–F(l) 2.82"], "structure_Å": "Si1 0.00 0.00 1.93; H2 -0.67 -1.31 2.05; H3 1.05 -0.61 -0.27; H4 -0.84 1.11 2.45; Cl5 1.61 -0.18 3.19; Mo(s) 0.10 0.70 -0.85; Mo(s) 0.61 -2.38 -1.24; Si(s) 2.59 0.48 -0.15; F(l) 3.04 -1.00 0.54; F(l) -2.16 -2.51 0.97; F(l) 0.97 2.54 1.16"}}, "notes": ["SiH3Cl* is bound differently on the clean face (Si to 2 Mo and 2 Si; H to 1 Mo (×2)), so the two faces' values are of unlike states.", "Where a top lies below the reactants or the products, the barrier is only the rise to the higher of those.", "In RPBE the reactant lies above the free molecule at this structure, so barriers and rates from that state mean little there."], "notes_on_the_results": {"doubts": ["SiH3Cl*, with the layer, moves an atom of the slab by about 0.94 Å, so it doesn't simply lie on the face as that was cut.", "H*, with the layer, moves an atom of the slab by about 1.16 Å, so it doesn't simply lie on the face as that was cut.", "SiH2Cl*, with the layer, moves an atom of the slab by about 1.25 Å, so it doesn't simply lie on the face as that was cut.", "The top, with the layer, moves an atom of the slab by about 1.5 Å, so it doesn't simply lie on the face as that was cut."]}, "run_times": ["a search for a fragment's layers with the learned potential PET-MAD (104 atoms): 5,550 s on 16 vCPUs (AMD EPYC).", "anneals by molecular dynamics, and relaxations with a learned potential, and not DFT (96 atoms): 98 s on one shared H100.", "relaxations with a learned potential, and not DFT (96 atoms): 2 s on one shared H100.", "rev-vdW-DF2 relaxation of a slab in our DFT code, 5 runs (96 atoms): 118 to 146 s each on 16 vCPUs (AMD EPYC).", "rev-vdW-DF2 single point on a slab in our DFT code, with a search for lower electronic states, 4 runs (96 to 101 atoms): 72 to 603 s each on 16 vCPUs (AMD EPYC, Intel Xeon).", "a search for a fragment's poses with the learned potential PET-MAD (77 atoms): 253 s on 16 vCPUs (AMD EPYC).", "a search for a step's saddles with the learned potential PET-MAD, 2 runs (77 to 101 atoms): 780 to 1,678 s each on 16 vCPUs (AMD EPYC).", "a search for a fragment's poses among spectators with the learned potential PET-MAD (101 atoms): 1,501 s on 16 vCPUs (AMD EPYC).", "rev-vdW-DF2 search for a saddle and its ends in our DFT code, with the learned potential PET-MAD choosing the steps (101 atoms): 1,932 s on 16 vCPUs (Intel Xeon).", "r²SCAN+rVV10 single point on a slab in our DFT code, with a search for lower electronic states, 2 runs (96 to 101 atoms): 349 to 642 s each on 16 vCPUs (Intel Xeon).", "optB88-vdW single point on a slab in our DFT code, with a search for lower electronic states, 2 runs (96 to 101 atoms): 74 to 137 s each on 16 vCPUs (Intel Xeon).", "RPBE single point on a slab in our DFT code, with a search for lower electronic states, 2 runs (96 to 101 atoms): 52 to 215 s each on 16 vCPUs (AMD EPYC, Intel Xeon).", "rev-vdW-DF2 force constants of an adsorbate by finite differences in our DFT code (101 atoms): 349 s on 16 vCPUs (AMD EPYC)."]}